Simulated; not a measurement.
{"formula": "Bi2CuS4", "space_group": "Pnma", "property": "relaxed structure and formation energy", "method": {"name": "r²SCAN+rVV10", "program": "dft"}, "notes": ["A learned potential took the relaxation's first steps, and DFT finished it. No distortion of lower symmetry was looked for, except any that an order of spins or orbitals brings, so the crystal may be unstable against one.", "The values with spin–orbit coupling rest on a further run, with no atom moved. All the others leave it out. In our tests on four compounds of Pb, formation energies lay 0.12 eV per atom below measured enthalpies on average without the coupling, and 0.03 below with it.", "The hull is built from a list of measured and predicted phases of these elements, in the same method. Most of those were relaxed by a learned potential and then loosely by DFT, which in a few left the potential's cell as it was.", "In our tests the cohesive energies of 22 transition metals missed by 0.4 eV per atom on average, and a compound carries its elements' errors in proportion.", "Without spin–orbit coupling, which lowers free atoms of Tl, Pb, Bi and Po, the cohesive energy is too high.", "The states at the Fermi level are averaged over about 0.1 eV.", "A label such as Bi1 counts that element's sites, in the structure's order.", "The formation energy is relative to rhombohedral Bi, fcc Cu and orthorhombic S₈.", "Our list of phases has no other structure of this formula, so none was compared."], "structure": {"cell": {"a": 12.861, "b": 4.023, "c": 13.498}, "sites": [["Bi", "4c", 0.1162, 0.25, 0.069], ["Bi", "4c", 0.1198, 0.25, 0.6822], ["Cu", "4c", 0.1512, 0.25, 0.3768], ["S", "4c", 0.0239, 0.25, 0.874], ["S", "4c", 0.2348, 0.25, 0.2384], ["S", "4c", 0.2423, 0.25, 0.5149], ["S", "4c", 0.4868, 0.25, 0.0941]], "relaxed_in": "r²SCAN+rVV10", "before_relaxation": {"source": "a calculated one from the Alexandria database", "space_group": "Pnma", "cell": {"a": 13.038, "b": 4.111, "c": 13.592}, "sites": [["Bi", "4c", 0.1165, 0.25, 0.0678], ["Bi", "4c", 0.1205, 0.25, 0.6827], ["Cu", "4c", 0.1509, 0.25, 0.3766], ["S", "4c", 0.0205, 0.25, 0.8765], ["S", "4c", 0.2362, 0.25, 0.2384], ["S", "4c", 0.2418, 0.25, 0.5153], ["S", "4c", 0.4868, 0.25, 0.0965]]}}, "values": {"formation_energy_eV_per_atom": -0.279, "energy_above_hull_meV_per_atom": 128, "cohesive_energy_eV_per_atom": 3.35, "band_gap_eV": 0.0, "states_at_fermi_level_per_eV_per_atom": 0.62, "unenhanced_sommerfeld_coefficient_mJ_per_K2_per_mol_of_atoms": 1.45, "density_g_per_cm3": 5.8, "volume_Å3_per_atom": 24.94, "magnetic_order": "none", "formation_energy_with_spin_orbit_eV_per_atom": -0.187, "band_gap_with_spin_orbit_eV": 0.0, "states_at_fermi_level_with_spin_orbit_per_eV_per_atom": 0.6, "dimensions_of_bonding": 3, "is_polar": false, "nearest_neighbours_Å": {"Cu–S": 2.15, "Bi–S": 2.71}, "neighbours": {"Bi1 and Bi2": "6 S at 2.71 to 2.89 Å [BiS₆ octahedron, angles 81 to 100°]", "Cu": "3 S (1 at 2.15, 1 at 2.16 and 1 at 2.20 Å) [CuS₃ trigonal plane]", "S1": "4 Bi (2 at 2.81, 1 at 2.87 and 1 at 2.89 Å)", "S2 and S3": "1 Cu at 2.16 to 2.20 Å and 3 Bi at 2.75 to 2.85 Å", "S4": "1 Cu at 2.15 Å and 2 Bi at 2.71 Å"}, "lowest_mixture_of_other_formulas": [{"formula": "Bi2S3", "space_group": "Pnma", "share_of_atoms": 0.714, "formation_energy_eV_per_atom": -0.454, "structure_is_from": "the Materials Project"}, {"formula": "CuS", "space_group": "R-3m", "share_of_atoms": 0.286, "formation_energy_eV_per_atom": -0.291, "structure_is_from": "our own calculations"}], "energy_above_that_mixture_meV_per_atom": 128}, "notes_on_the_results": {"notes": ["Through its 6 S, Bi1 shares edges with 6 Bi, and corners with 3 Bi (Bi–S–Bi 122 to 130°) and 3 Cu. Through its 6 S, Bi2 shares edges with 4 Bi, and corners with 3 Bi (Bi–S–Bi 122 to 130°) and 5 Cu. Through its 3 S, Cu shares corners with 8 Bi.", "The CuS in the mixture lies 8 meV per atom below a measured form, which is in space group P6_3/mmc (COD 9009723).", "No lower state came from starting with parallel or opposed spins. The first, coarse run had moments, which died in the relaxation.", "Its Fermi level lies about 0.5 eV below a gap of about 1.2 eV, with 4 holes between them for every 28 atoms."], "on_the_method": {"known_error": "On compounds with a large volume per atom in our tests, it missed measured formation enthalpies by 0.06 eV per atom and volumes by 1.7% on average. Its competing phases and elements may have used any of our builds. Put on one zero, their energies agreed within 0.13 meV per atom in nine of ten, but about one magnetic run in fifty ended in another state."}}, "run_times": {"relaxation_and_ground_state": ["The learned potential PET-MAD, first guess at the structure, which DFT may not use (28 atoms): 19 s on 4 vCPUs (Intel Xeon).", "r²SCAN+rVV10 single point, 11 runs: from 9 s (28 atoms, 48 k-points, light settings) to 36 s (56 atoms, 24 k-points, spin-polarised, light settings) on 16 vCPUs (AMD EPYC), summing to 4.1 min.", "r²SCAN+rVV10 relaxation, 2 runs (28 atoms, 81 k-points, spin-polarised, 7 steps): 37 to 83 s each on 16 vCPUs.", "r²SCAN+rVV10 single point with band energies (28 atoms, 90 k-points, bands at 97 k-points): 35 s on 16 vCPUs (AMD EPYC).", "r²SCAN+rVV10 single point with density of states (28 atoms, 32 k-points, 256-point k-mesh for the density of states): 16 s on 16 vCPUs (AMD EPYC).", "r²SCAN+rVV10+SOC single point with density of states (28 atoms, 32 k-points, 256-point k-mesh for the density of states): 68 s on 16 vCPUs (AMD EPYC).", "Together these used 2.2 vCPU-hours."]}}